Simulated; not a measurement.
{"formula": "Cu3FeSe4", "space_group": "P-43m", "property": "relaxed structure and formation energy", "method": {"name": "r²SCAN", "program": "dft", "known_error": "On magnetic metals in our tests, it missed measured formation enthalpies by 0.08 eV per atom and volumes by 2% on average. Its competing phases and elements may have used any of our builds. Put on one zero, their energies agreed within 0.13 meV per atom in nine of ten, but about one magnetic run in fifty ended in another state."}, "notes": ["A learned potential took the relaxation's first steps, and DFT finished it. No distortion of lower symmetry was looked for, except any that an order of spins or orbitals brings, so the crystal may be unstable against one.", "The hull is built from a list of measured and predicted phases of these elements, in the same method. Most of those were relaxed by a learned potential and then loosely by DFT, which in a few left the potential's cell as it was.", "In our tests the cohesive energies of 22 transition metals missed by 0.4 eV per atom on average, and a compound carries its elements' errors in proportion.", "The states at the Fermi level are averaged over about 0.1 eV.", "Without a U, r²SCAN can turn an insulating sulfide or selenide with moments into a metal, as r²SCAN did GaV₄S₈ in our tests, though most such metals had no gap in HSE06 either.", "r²SCAN can give a metal moments that are too large, or that the real one lacks, and can choose the wrong order."], "caution": "Some of these results are doubtful; see the notes after them.", "structure": {"cell": {"a": 5.528}, "sites": [["Cu", "3c", 0, 0.5, 0.5], ["Fe", "1b", 0.5, 0.5, 0.5], ["Se", "4e", 0.2513, 0.2513, 0.2513]], "relaxed_in": "r²SCAN", "before_relaxation": {"source": "a calculated one, made by putting other elements into a structure from the Materials Project or the Crystallography Open Database and relaxing it with the learned potential PET-OMat", "space_group": "P-43m", "cell": {"a": 5.587}, "sites": [["Cu", "3c", 0, 0.5, 0.5], ["Fe", "1b", 0.5, 0.5, 0.5], ["Se", "4e", 0.254, 0.254, 0.254]]}}, "values": {"formation_energy_eV_per_atom": -0.293, "energy_above_hull_meV_per_atom": 3, "cohesive_energy_eV_per_atom": 3.6, "band_gap_eV": 0.0, "states_at_fermi_level_per_eV_per_atom": 0.38, "unenhanced_sommerfeld_coefficient_mJ_per_K2_per_mol_of_atoms": 0.9, "density_g_per_cm3": 5.53, "volume_Å3_per_atom": 21.11, "magnetic_order": "ferromagnetic", "kind_of_order_is_decided_in_this_method": true, "net_moment_μB_per_formula_unit": 3.0, "dimensions_of_bonding": 3, "is_polar": false, "nearest_neighbours_Å": {"Fe–Se": 2.38, "Cu–Se": 2.39}, "neighbours": {"Cu": "4 Se at 2.39 Å and 2 Fe at 2.76 Å [CuSe₄ tetrahedron]", "Fe": "4 Se at 2.38 Å and 6 Cu at 2.76 Å [FeSe₄ tetrahedron]", "Se": "1 Fe at 2.38 Å and 3 Cu at 2.39 Å"}, "shortest_distances_of_other_pairs_Å": {"Cu–Cu": 3.91}, "lowest_mixture_of_other_formulas": [{"formula": "CuSe", "space_group": "P-3m1", "share_of_atoms": 0.5, "formation_energy_eV_per_atom": -0.203, "structure_is_from": "our own calculations"}, {"formula": "CuFeSe2", "space_group": "P-42m", "share_of_atoms": 0.5, "formation_energy_eV_per_atom": -0.389, "structure_is_from": "our own calculations"}], "energy_above_that_mixture_meV_per_atom": 3}, "notes_on_the_results": {"notes": ["Through its 4 Se, Cu shares edges with 2 Fe, and corners with 8 Cu (Cu–Se–Cu 110°). Through its 4 Se, Fe shares edges with 6 Cu.", "The formation energy is relative to fcc Cu, ferromagnetic bcc Fe and trigonal Se.", "Another structure of this formula, one built by analogy in space group I-42m, lies 18 meV per atom above the crystal.", "The relaxed crystal is itself among the listed phases, one from Alexandria.", "The Fe ions lie on a symmetry axis and, by a rough count from the net moment, may have their d level partly filled. Uniform strains that split it led to no clearly lower state, but no run started from a Jahn–Teller distortion that alternates from ion to ion. So r²SCAN could have missed a gap that needs such a distortion, or an order of the orbitals or charges."]}, "run_times": {"relaxation_and_ground_state": ["r²SCAN single point, 12 runs: from 10 s (8 atoms, 256 k-points, spin-polarised, light settings) to 90 s (16 atoms, 128 k-points, spin-polarised, light settings) on 4 vCPUs (Intel Xeon), summing to 6.0 min.", "r²SCAN single point, 2 runs (spin-polarised): 23 s (16 atoms, 7×7×7 k-mesh) and 25 s (32 atoms, 64 k-points, light settings) on 16 vCPUs (AMD EPYC).", "r²SCAN relaxation, 3 runs (8 atoms, spin-polarised): from 10 s (256 k-points, 5 steps) to 47 s (256 k-points, 6 steps) on 16 vCPUs, summing to 89 s.", "r²SCAN single point with band energies (8 atoms, 9×9×9 k-mesh, bands at 68 k-points, spin-polarised): 10 s on 16 vCPUs (AMD EPYC).", "r²SCAN single point with band energies (8 atoms, 9×9×9 k-mesh, bands at 13 k-points, spin-polarised): 54 s on 4 vCPUs (Intel Xeon).", "Together these used 67 vCPU-minutes."]}}